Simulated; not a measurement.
{"material": "amorphous Zr₂Al₂O₇", "defect": "W in place of Zr", "method": "These results are calculated by density functional theory, in the hybrid HSE06 unless a key names another functional. The film is modelled by 6 periodic cells, with no surface, which were chosen from 8 for a low energy and a wide gap. First the learned potential PET-MAD-S 1.6 quenched them from the melt at about 60 K/ps, with springs to keep hot anions from pairing. r²SCAN then aged each by keeping whichever of over 100 local disturbances lowered it, and r²SCAN+rVV10 relaxed it to zero stress. Plain r²SCAN then relaxed its atoms once more. Each site is a random Zr atom of a cell. The film only relaxes about the defect, and isn't melted or annealed with it, so an impurity that was there during growth may be bonded otherwise. Our plane-wave PAW DFT code relaxed each charge at fixed volume and spin, first in r²SCAN (500 eV) from distorted starts and from the neighbouring charges' structures, and then in HSE06 (450 eV) from the best of those, at Γ. Spin–orbit coupling and zero-point motion are left out. Charged cells have Kumagai and Oba's correction, and vertical levels that of Gake et al., both in our own code, with the film's dielectric constants from perturbation theory in r²SCAN, at Γ in one to three of its cells.", "known_error": "In our tests, mostly on vacancies, H and main-group guests in oxides and nitrides, a site's thermodynamic level in HSE06 moved by 0.05 eV in VASP at the same structures (root mean square), by 0.2 in a cell four times as large, and by 0.2 with 60% more starts, which moved a mean of six sites by 0.1. Most hardly moved, and a few by 1 eV or more. Those starts moved HSE06's vertical levels by 0.4 eV, and formation energies in both HSE06 and r²SCAN by 0.2, apart from two sites in Si₃N₄. Where we compared them, HSE06's gaps of such cells lay from about 1.5 eV under measured ones (SiO₂ and AlN) to about 1 over (Nb₂O₅), so whether a level near an edge is in a real film's gap isn't settled.", "check_against_measurements": "In HSE06, eleven vertical levels in amorphous oxides were 0.9 eV from measured absorption, photoemission and detrapping energies (root mean square), which misses our bar of 0.6, though an absorption also has the attraction that these leave out. The error in a change was 1.2 eV, against 2.1 for predicting none. HSE06's thermodynamic levels in two silicate glasses failed against redox potentials in melts: under 80% of pairs were in order, and changes were worse than predicting none. A melt compensates each charge and these cells don't, and the errors follow the defect's charge, by about 1 eV for each unit.", "definitions": "A level is the Fermi level at which two relaxed charges are equal in energy, whatever barrier lies between them. A vertical level keeps the atoms of its first charge, and has no attraction between electron and hole. Each method's edges are its own highest filled and lowest empty levels of the same cell with nothing added. They can be tail states, and they and the film's own traps can lie on the miscoordinated atoms that a fast quench leaves. U is the level at which a charge gains an electron less that at which it loses one. It is given only at sites where every carrier is on or beside the defect, and the spin on the W changes in both steps with no bond between anions made or broken, so its mean needn't be the difference of the mean levels. A carrier counts as spread if under about half of it lies in a sphere of 15 atoms' volume. So small a cell can't hold a shallow, hydrogen-like state. A state with no unpaired electron is spin-restricted. Each method has its own state of each charge, which is the lowest that it found, except that one with a spread carrier has to be 0.7 eV lower to count, and one with a carrier trapped elsewhere 0.5 eV. Charges that weren't tried can be lower, as the film itself can trap further carriers. A bond is any contact within 0.45 Å of the covalent radii's sum that no third atom bridges at over 80°. Formation energies have the Fermi level at the method's own valence edge, and exchange atoms with bcc W and ω-Zr. They leave out what the glass itself gained, where undoing the defect shows a gain. If the W held all the change, its formal valence would be the charge plus 4. An atom's spin or share is that in its Voronoi cell.", "charges_tried": ["+2", "+1", "0", "−1"], "site": "1 of 6", "place_angstrom": [2.82, 7.72, 0.36], "bonds_of_the_Zr_that_was_there_in_r2scan": "O at 2.03, O at 2.09, O at 2.10, O at 2.19, O at 2.25, O at 2.29, O at 2.33, O at 2.76 Å", "the_host_cells_atoms_by_number_of_bonds_in_r2scan": {"Al": {"4": 6, "5": 12, "6": 2}, "O": {"3": 49, "4": 20, "5": 1}, "Zr": {"5": 1, "6": 5, "7": 11, "8": 3}}, "structure_before_relaxing_made_from_the_r2scan_host": {"lattice_angstrom": [[10.687, 0.014, -0.02], [0.013, 10.925, -0.003], [-0.019, -0.003, 10.468]], "positions_angstrom": {"Al1": [6.76, 8.61, 7.38], "Al2": [6.93, 5.65, 7.02], "Al3": [1.57, 10.05, 5.78], "Al4": [-0.47, 3.11, 3.59], "Al5": [4.49, 10.68, 9.73], "Al6": [6.2, 10.56, 2.06], "Al7": [4.22, 9.47, 6.69], "Al8": [9.28, 9.75, 7.52], "Al9": [1.66, 5.19, 5.63], "Al10": [7.29, 9.53, 4.71], "Al11": [7.59, 9.87, 10.31], "Al12": [4.49, 6.7, 8.56], "Al13": [7.41, 6.09, 4.16], "Al14": [9.52, 4.32, 1.08], "Al15": [3.92, 2.64, 0.07], "Al16": [1.07, 5.98, 2.55], "Al17": [9.47, 0.79, 5.26], "Al18": [6.32, 3.26, 4.87], "Al19": [4.49, 6.58, 5.16], "Al20": [0.92, 8.93, 2.6], "O21": [3.4, 10.61, 5.44], "O22": [5.0, 8.1, 7.64], "O23": [8.96, 2.8, 2.08], "O24": [4.42, 8.3, 1.84], "O25": [9.03, 2.48, 4.87], "O26": [7.28, 6.44, 2.33], "O27": [1.85, 5.67, 0.85], "O28": [8.64, 0.37, 6.73], "O29": [8.76, 5.89, 5.44], "O30": [1.59, 9.46, 4.12], "O31": [7.3, 7.07, 8.02], "O32": [1.84, 4.18, 7.26], "O33": [-0.1, 4.56, 2.58], "O34": [3.35, 9.39, 9.82], "O35": [4.6, 3.74, 5.22], "O36": [5.9, 10.43, 0.28], "O37": [7.5, 9.87, 8.48], "O38": [0.56, 0.66, 5.73], "O39": [7.86, 1.96, 8.69], "O40": [0.34, 3.85, 5.24], "O41": [8.67, 10.65, 4.12], "O42": [4.57, 6.05, 3.49], "O43": [3.37, 0.95, -0.08], "O44": [6.15, 1.55, 5.48], "O45": [7.76, 4.23, 10.83], "O46": [3.23, 2.04, 6.56], "O47": [9.56, 6.17, 0.76], "O48": [4.72, 6.81, 10.28], "O49": [3.39, 5.73, 6.22], "O50": [5.83, 9.82, 3.61], "O51": [10.38, 10.58, 8.75], "O52": [10.85, 1.46, 3.15], "O53": [6.22, 6.38, 5.51], "O54": [2.86, 2.98, 1.46], "O55": [1.32, 1.43, 8.67], "O56": [3.83, 11.28, 2.9], "O57": [-0.14, 3.57, 10.28], "O58": [8.04, 7.96, 3.96], "O59": [2.02, 7.59, 2.29], "O60": [8.65, 0.41, 0.11], "O61": [5.28, 2.63, 3.27], "O62": [5.44, 5.22, 8.05], "O63": [10.5, 7.3, 3.24], "O64": [6.11, 9.84, 6.15], "O65": [4.06, 8.25, 5.14], "O66": [10.73, 9.19, 6.3], "O67": [0.7, 6.62, 6.08], "O68": [2.1, 5.26, 3.86], "O69": [5.67, 2.58, 10.62], "O70": [5.45, 2.52, 7.94], "O71": [8.13, 8.13, -0.07], "O72": [1.08, 8.46, 9.91], "O73": [8.28, 4.87, 8.16], "O74": [7.13, 3.94, 6.31], "O75": [0.46, 0.96, 0.63], "O76": [10.11, 9.51, 1.95], "O77": [4.85, 10.79, 8.02], "O78": [7.09, 1.13, 2.26], "O79": [2.7, 6.63, 8.82], "O80": [5.02, 4.55, 1.55], "O81": [10.09, 2.78, 7.62], "O82": [0.17, 5.92, 8.7], "O83": [8.25, 8.75, 6.21], "O84": [7.69, 9.65, 1.75], "O85": [3.33, 3.76, 9.31], "O86": [1.99, 10.05, 1.59], "O87": [2.6, 2.41, 3.89], "O88": [2.4, 9.23, 7.21], "O89": [7.17, 4.32, 3.7], "O90": [9.74, 8.08, 8.17], "Zr91": [3.94, 3.85, 7.23], "Zr92": [2.01, 1.23, 2.18], "Zr93": [6.78, 3.53, 9.09], "Zr94": [1.47, 4.69, 9.6], "Zr95": [6.59, 0.8, 7.35], "Zr96": [9.14, 0.49, 2.08], "Zr97": [9.2, 3.98, 6.33], "Zr98": [3.71, 4.08, 3.12], "Zr99": [3.67, 9.29, 3.45], "Zr100": [9.92, 1.6, 9.38], "Zr101": [9.8, 7.68, 5.22], "Zr102": [8.96, 6.59, 9.25], "Zr103": [1.26, 2.2, 6.86], "Zr104": [5.43, 6.49, 1.69], "Zr105": [4.16, 1.43, 4.74], "Zr106": [1.51, 10.52, 9.91], "Zr107": [8.81, 7.86, 1.89], "Zr108": [6.8, 3.1, 1.9], "Zr109": [1.06, 7.73, 7.9], "W110": [2.82, 7.72, 0.36]}}, "gap_in_hse06_ev": 5.54, "gap_in_r2scan_ev": 4.32, "levels": [{"charges": "+2/+1", "above_valence_edge_in_hse06_ev": 2.83, "below_conduction_edge_in_hse06_ev": 2.71, "above_valence_edge_in_r2scan_ev": 2.13}, {"charges": "+1/0", "above_valence_edge_in_hse06_ev": 3.41, "below_conduction_edge_in_hse06_ev": 2.13, "above_valence_edge_in_r2scan_ev": 2.64}, {"charges": "0/−1", "above_valence_edge_in_hse06_ev": 4.47, "below_conduction_edge_in_hse06_ev": 1.07, "above_valence_edge_in_r2scan_ev": 3.6}], "vertical_levels": [{"from_charge": "+2", "to_charge": "+1", "above_valence_edge_in_hse06_ev": 3.87, "below_conduction_edge_in_hse06_ev": 1.67}, {"from_charge": "+1", "to_charge": "+2", "above_valence_edge_in_hse06_ev": 1.68, "below_conduction_edge_in_hse06_ev": 3.86}, {"from_charge": "+1", "to_charge": "0", "above_valence_edge_in_hse06_ev": 4.42, "below_conduction_edge_in_hse06_ev": 1.12}, {"from_charge": "0", "to_charge": "+1", "above_valence_edge_in_hse06_ev": 2.38, "below_conduction_edge_in_hse06_ev": 3.16}, {"from_charge": "0", "to_charge": "−1", "above_valence_edge_in_hse06_ev": 5.69, "below_conduction_edge_in_hse06_ev": -0.14, "notes_on_hse06": ["Here it lies within the conduction band."]}, {"from_charge": "−1", "to_charge": "0", "above_valence_edge_in_hse06_ev": 3.02, "below_conduction_edge_in_hse06_ev": 2.52}], "u_by_charge_in_hse06_ev": {"+1": 0.58, "0": 1.06}, "states_in_hse06": [{"charge": "+2", "unpaired_electrons": 0, "lowest_of_the_charges_tried_at_fermi_levels": "below 2.83 eV", "formation_energy_in_r2scan_ev": 1.29, "correction_included_in_hse06_ev": 0.48, "bonds_of_the_added_W": "O at 1.89, O at 1.90, O at 1.97, O at 2.00, O at 2.00, O at 2.08, O at 2.10 Å", "unpaired_electrons_tried_in_either_method": [0], "starts": {"HSE06": 1, "r²SCAN": 8}, "largest_force_ev_per_angstrom": 0.043, "relaxed_positions_of_atoms_that_moved_over_0.15_angstrom": {"Al16": [0.85, 6.0, 2.74], "O24": [3.86, 8.05, 1.83], "O27": [2.27, 5.74, 0.49], "O30": [1.66, 9.28, 4.09], "O34": [3.36, 9.24, 9.94], "O48": [4.63, 6.94, 10.3], "O50": [5.81, 9.7, 3.5], "O59": [1.49, 7.47, 1.84], "O63": [10.34, 7.17, 3.39], "O79": [2.77, 6.81, 8.78], "Zr94": [1.45, 4.56, 9.46], "W110": [2.71, 7.58, 0.26]}}, {"charge": "+1", "unpaired_electrons": 1, "carriers": "on or beside the defect", "lowest_of_the_charges_tried_at_fermi_levels": "above 2.83 eV and below 3.41 eV", "formation_energy_in_r2scan_ev": 3.42, "correction_included_in_hse06_ev": 0.13, "bonds_of_the_added_W": "O at 1.92, O at 1.96, O at 1.99, O at 2.06, O at 2.07, O at 2.11, O at 2.26 Å", "atoms_with_most_spin": [{"atom": "W110", "spin": 0.74}], "other_minima": [{"uncorrected_energy_over_this_in_hse06_ev": 0.33, "unpaired_electrons": 1}], "unpaired_electrons_tried_in_either_method": [1], "starts": {"HSE06": 2, "r²SCAN": 10}, "largest_force_ev_per_angstrom": 0.015, "relaxed_positions_of_atoms_that_moved_over_0.15_angstrom": {"Al20": [0.97, 9.06, 2.53], "O24": [3.98, 8.09, 1.91], "O27": [2.01, 5.59, 0.8], "O30": [1.67, 9.33, 4.1], "O34": [3.37, 9.29, 9.95], "O59": [1.61, 7.6, 1.84], "O63": [10.42, 7.17, 3.3]}}, {"charge": "0", "unpaired_electrons": 2, "carriers": "on or beside the defect", "lowest_of_the_charges_tried_at_fermi_levels": "above 3.41 eV and below 4.47 eV", "formation_energy_in_r2scan_ev": 6.06, "bonds_of_the_added_W": "O at 2.01, O at 2.02, O at 2.08, O at 2.12, O at 2.12, O at 2.16, O at 2.24 Å", "atoms_with_most_spin": [{"atom": "W110", "spin": 1.46}], "other_minima": [{"uncorrected_energy_over_this_in_hse06_ev": 0.32, "unpaired_electrons": 2}], "unpaired_electrons_tried_in_either_method": [0, 2], "starts": {"HSE06": 2, "r²SCAN": 13}, "largest_force_ev_per_angstrom": 0.047, "relaxed_positions_of_atoms_that_moved_over_0.15_angstrom": {"Al20": [0.99, 9.06, 2.51], "O24": [4.09, 8.18, 1.9], "O27": [1.96, 5.55, 0.81], "O59": [1.61, 7.58, 1.91], "O63": [10.37, 7.11, 3.33], "O86": [1.98, 10.22, 1.62], "W110": [2.79, 7.57, 0.29]}}, {"charge": "−1", "unpaired_electrons": 3, "carriers": "on or beside the defect", "lowest_of_the_charges_tried_at_fermi_levels": "above 4.47 eV", "formation_energy_in_r2scan_ev": 9.66, "correction_included_in_hse06_ev": 0.09, "bonds_of_the_added_W": "O at 2.08, O at 2.08, O at 2.10, O at 2.13, O at 2.13, O at 2.16 Å", "atoms_with_most_spin": [{"atom": "W110", "spin": 2.1}, {"atom": "O27", "spin": 0.11, "from_the_added_atom_angstrom": 2.2, "bonds": "Al at 1.87, Zr at 1.99, W at 2.16 Å"}, {"atom": "O59", "spin": 0.11, "from_the_added_atom_angstrom": 2.1, "bonds": "Al at 1.77, Al at 2.00, W at 2.10, Zr at 2.71 Å"}, {"atom": "O72", "spin": 0.1, "from_the_added_atom_angstrom": 2.1, "bonds": "W at 2.08, Zr at 2.10, Zr at 2.15 Å"}], "other_minima": [{"uncorrected_energy_over_this_in_hse06_ev": 0.29, "unpaired_electrons": 1}, {"uncorrected_energy_over_this_in_hse06_ev": 0.72, "unpaired_electrons": 3, "carriers": "some trapped elsewhere in the film"}], "unpaired_electrons_tried_in_either_method": [1, 3], "starts": {"HSE06": 3, "r²SCAN": 15}, "largest_force_ev_per_angstrom": 0.04, "relaxed_positions_of_atoms_that_moved_over_0.15_angstrom": {"Al6": [6.12, 10.36, 2.05], "O24": [4.92, 8.65, 2.04], "O34": [3.29, 9.27, 9.91], "O50": [5.86, 10.11, 3.79], "O59": [2.1, 7.64, 2.17], "O78": [7.02, 1.05, 2.14], "O79": [2.75, 6.64, 8.66], "O86": [1.91, 10.19, 1.63], "Zr104": [5.32, 6.63, 1.72], "W110": [2.69, 7.43, 0.17]}}]}